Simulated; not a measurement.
{"formula": "CsAcTiS4", "space_group": "P2_1/m", "property": "refractive index and optical absorption", "method": {"name": "r²SCAN+rVV10 by independent particles, moved to HSE06's gap, without excitons, local fields, phonons or spin–orbit coupling", "program": "dft", "known_error": "In our tests on 54 crystals with direct gaps over 1.2 eV, it missed the refractive index measured below the gap by 3% on average, while Abbe numbers were about a quarter too high, and absorption near the edge was often only half the measured."}, "notes": ["The onsets share the error of HSE06's gap. In our tests on 150 semiconductors to which it gave 1 to 4 eV, HSE06 missed the measured gap by 0.3 eV on average, and was up to about 1 eV too narrow in ionic ones.", "Coordinates of k are in the reciprocal axes of the conventional cell.", "The remaining notes are on the crystal's structure and ground state.", "The gap in r²SCAN+rVV10 is typically 20 to 30% too narrow, by our tests."], "values": {"refractive_index_at_long_wavelengths": 2.19, "electronic_permittivity": 4.81, "refractive_index_at_589_nm": 2.31, "refractive_index_at_589_nm_by_polarisation": {"perpendicular to the ab plane": 2.25, "along b": 2.3, "along a": 2.38}, "birefringence_at_long_wavelengths": 0.099, "birefringence_at_589_nm": 0.125, "abbe_number": 13, "onset_of_direct_absorption_at_1_per_μm_eV": 3.53, "onset_above_band_gap_eV": 0.22, "onset_of_direct_absorption_at_10_per_μm_eV": 3.7, "direct_absorption_at_589_nm_per_μm": 0, "efficiency_of_an_ideal_solar_cell_0.5_μm_thick_by_direct_absorption_percent": 1.2}, "structure": {"cell": {"a": 6.959, "b": 6.813, "c": 9.489, "beta": 108.48}, "sites": [["Cs", "2e", 0.2168, 0.25, 0.4347], ["Ac", "2e", 0.2669, 0.25, 0.9512], ["Ti", "2e", 0.7055, 0.25, 0.8186], ["S", "2e", 0.8977, 0.25, 0.0588], ["S", "2e", 0.9064, 0.25, 0.6748], ["S", "4f", 0.5095, 0.0055, 0.2146]], "relaxed_in": "r²SCAN+rVV10", "starting_structure": "a calculated one from the Alexandria database"}, "ground_state": {"method": "r²SCAN+rVV10", "program": "dft", "energy_above_hull_meV_per_atom": 0, "magnetic_order": "none"}, "notes_on_the_results": {"notes": ["Every transition is moved up by 0.71 eV, which makes the least direct gap 3.36 eV, as in HSE06. The band gap in HSE06 is 3.31 eV, and without phonons nothing is absorbed between the two.", "The transition across r²SCAN+rVV10's least direct gap, at a point near k = (0.26, 0, 0.03), is forbidden or nearly so: its Kane energy 2|p|²/m is under 0.01 eV. The first transition at that point whose mean Kane energy is 1 eV or more lies 0.38 eV higher.", "Some polarisation reaches 1 per μm at 3.46 eV, and at 3.68 eV all of them do, a spread of 0.22 eV. The first polarisation lies along b and the last at 38° from c, 90° apart.", "Up to 10 eV, the mean ε₂, smoothed by 0.1 eV, has peaks of 6.6 at 4.9 eV, 4.8 at 6.8 eV and 5.9 at 8.1 eV."]}, "run_times": {"this_property": ["HSE06 single point with band energies (14 atoms, 24 k-points, bands at 7 k-points): 54 s on 32 vCPUs (AMD EPYC).", "r²SCAN+rVV10 single point with independent-particle optics, 2 runs (14 atoms, 40 k-points): 75 s (1 k-point for the optics, 66 empty bands) and 26 min (109 empty bands, k·p interpolation between the k-points) on 4 vCPUs (Intel Xeon).", "Together these used 2.3 vCPU-hours."]}}